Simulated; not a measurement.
{"formula": "AgPdRhO4", "space_group": "Imma", "property": "surface energy and band edges", "of": {"face": "(0 0 1)", "terminations": ["2 O, with 2 Rh at 0.18 Å beneath it as cut", "Ag, with 2 O at 0.96 Å beneath it as cut"]}, "method": {"name": "r²SCAN on a slab, with HSE06 for the band edges that are marked so", "program": "dft", "known_error": "In our tests on ten faces, ionisation energies were on average 0.4 eV off in HSE06 and 0.8 in r²SCAN, and up to 1.1 and 1.7 too low (MgO), and seven faces' affinities 0.3 and 0.4 eV off on average, and up to 0.9 and 1.2; the surface energy is untested."}, "notes": ["The band edges given are the crystal's own.", "The surface stress is rough: in our test on one face of a metal, it went from 0.8 to 1.9 N/m with the mesh and the thickness.", "The cut breaks 5.1 Ag–O (2.22 Å), 5.1 Pd–O (2.03 Å) and 5.1 Rh–O (2.04 Å) bonds per nm², for the two new faces together.", "The slab's two sides differ, so its energy and stress are their means, and any pair of numbers is in the order of the terminations.", "The slab is bare and stoichiometric. A learned potential (PET-OMat) chose its cut and starting positions, from which r²SCAN relaxed it, with its middle held. A reconstruction may have been missed.", "The remaining notes are on the crystal's structure and ground state.", "r²SCAN puts Cu's and Ag's filled d levels too high, so such a compound's gap is typically 0.8 to 1.5 eV too narrow, and can close."], "caution": "Some of these results are doubtful; see the notes after them.", "values": {"mean_surface_energy_J_per_m2": 1.23, "ionisation_energy_eV": [5.25, 5.29], "electron_affinity_eV": [4.98, 5.02], "ionisation_energy_hse06_eV": [6.04, 5.93], "electron_affinity_hse06_eV": [4.82, 4.72], "work_function_eV": [5.11, 5.14], "mean_tensile_surface_stress_averaged_over_directions_N_per_m": 0.0, "outer_atoms_move_out_from_slab_middle_A": [{"O": -0.2}, {"Ag": -0.55}]}, "structure": {"cell": {"a": 6.246, "b": 6.291, "c": 8.769}, "sites": [["Ag", "4e", 0, 0.25, 0.6283], ["Pd", "4a", 0, 0, 0], ["Rh", "4c", 0.25, 0.25, 0.25], ["O", "8h", 0, 0.0427, 0.2299], ["O", "8i", 0.2096, 0.25, 0.0187]], "relaxed_in": "r²SCAN", "starting_structure": "a calculated one from the Alexandria database", "slab": {"atoms": 70, "thickness_A": 21.9, "surface_cell": {"a": 6.25, "b": 6.29, "gamma": 90.0}}}, "ground_state": {"method": "r²SCAN", "program": "dft", "energy_above_hull_meV_per_atom": 43, "magnetic_order": "none"}, "notes_on_the_results": {"notes": ["The slab has no gap, because its faces have states of their own or charge passes between them. Moments or a larger reconstruction could open a gap and lower the energy.", "The band edges in HSE06 rest on its gap for the crystal, of 1.21 eV. In our tests on eight semiconductors of Ru or Ir, HSE06's gaps were 0.3 eV wider than measured on average, and r²SCAN's were the nearer in six.", "HSE06 was run on a mesh that is coarse for a slab with no gap, so its band edges are less sure.", "The surface stress isn't converged with thickness: a thinner slab gives 0.3 N/m.", "Another cut of this face gives 1.27 J/m², as the mean of its two sides."]}, "run_times": {"this_property": ["The learned potential PET-OMat, first guess at the structure, which DFT may not use (14 atoms): 9 s on 4 vCPUs (AMD EPYC).", "The learned potential PET-OMat, screening and relaxations of candidate slabs, 3 runs (at most 128 atoms): from 2.0 min (1 face) to 11 min (12 faces) on 16 vCPUs, summing to 16 min.", "r²SCAN single point, 29 runs: from 17 s (28 atoms, 120 k-points) to 7.3 min (140 atoms, 49 k-points, cell with vacuum) on 16 vCPUs, summing to 57 min.", "r²SCAN single point, 4 runs: from 12 s (14 atoms, 175 k-points) to 87 s (42 atoms, 16 k-points, cell with vacuum) on 4 vCPUs (Intel Xeon), summing to 2.3 min.", "r²SCAN relaxation in a fixed cell, 15 runs (cell with vacuum): from 33 s (42 atoms, 16 k-points, 7 steps) to 7.4 min (140 atoms, 25 k-points, 5 steps) on 16 vCPUs, summing to 39 min.", "HSE06 single point with band energies (14 atoms, 108 k-points, bands at 4 k-points): 22 s on 16 vCPUs (AMD EPYC).", "r²SCAN single point with band energies, 2 runs (14 atoms, bands at 1 k-point): 10 s (108 k-points) and 10 s (5×5×5 k-mesh) on 4 vCPUs (Intel Xeon).", "r²SCAN single point with band energies (140 atoms, 49 k-points, bands at 16 k-points, cell with vacuum): 7.6 min on 16 vCPUs (AMD EPYC).", "HSE06 single point, 5 runs (cell with vacuum): from 3.0 min (42 atoms, 16 k-points) to 11 min (84 atoms, 9 k-points) on 16 vCPUs, summing to 32 min.", "Together these used 41 vCPU-hours.", "These runs were for 6 cuts of its faces together."]}}